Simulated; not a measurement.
{"formula": "BiTeSe", "space_group": "C2/m", "property": "dielectric response", "method": {"name": "r²SCAN perturbation theory for the field, and r²SCAN+rVV10 finite displacements for the vibrations, at 0 K", "program": "dft", "known_error": "In our tests of r²SCAN on salts of Pb or Bi, without spin–orbit coupling, the static permittivity was typically 17% from the measured one and up to 68% (12 crystals), and the electronic permittivity was typically 26% too low where it was over 10 (6 crystals)."}, "notes": ["The indices and the reflectance, at normal incidence, hold well below the gap and above the vibrations, and the polarisability is by Clausius and Mossotti's relation. A single permittivity is a mean over directions, and the single index and the reflectance follow from the mean electronic permittivity. The principal indices are listed lowest first, and the birefringence is their spread.", "Tensors have x along a and y in the plane of a and b, and a Born tensor is that of the atom at its site's listed position, with a row for each direction of the field.", "The listed frequencies are harmonic, at Γ and transverse, with each degenerate set given once. Stability away from Γ wasn't calculated.", "The remaining notes are on the crystal's structure and ground state.", "The ground state's two gaps alone don't show whether spin–orbit coupling has inverted the bands.", "Without spin–orbit coupling, the gap in r²SCAN+rVV10 of a compound of Pb, Bi or Po can be far wider than the real one, as it is in PbTe and Bi₂Te₃.", "With spin–orbit coupling a gap in r²SCAN+rVV10 is usually too narrow, unless the bands are inverted, so it needn't be nearer the real one than the gap without."], "caution": "Some of these results are doubtful; see the notes after them.", "structure": {"cell": {"a": 11.314, "b": 4.32, "c": 9.125, "beta": 123.33}, "sites": [["Bi", "4i", 0.2113, 0, 0.1636], ["Te", "4i", 0.1356, 0, 0.5383], ["Se", "4i", 0.4224, 0, 0.111]], "relaxed_in": "r²SCAN+rVV10", "starting_structure": "a calculated one from the Alexandria database"}, "values": {"static_permittivity": 52.1, "electronic_permittivity": 19.1, "ionic_permittivity": 33.1, "refractive_index": 4.37, "principal_refractive_indices": [3.933, 4.285, 4.834], "birefringence": 0.901, "reflectance_below_the_gap": 0.394, "electronic_polarisability_Å3_per_formula_unit": 19.1, "static_permittivity_tensor": [[18.7, 0, -3.0], [0, 102, 0], [-3.0, 0, 36.0]], "electronic_permittivity_tensor": [[15.8, 0, -1.0], [0, 23.4, 0], [-1.0, 0, 18.0]], "born_charges_e": [{"site": "Bi", "mean": 5.06, "tensor": [[3.12, 0, -0.05], [0, 7.04, 0], [-1.02, 0, 5.01]]}, {"site": "Te", "mean": -1.71, "tensor": [[-0.36, 0, 0.03], [0, -2.69, 0], [0.48, 0, -2.06]]}, {"site": "Se", "mean": -3.35, "tensor": [[-2.76, 0, 0.03], [0, -4.34, 0], [0.54, 0, -2.95]]}], "infrared_active_frequencies_cm-1": [44, 58, 102, 108, 120, 177], "permittivity_that_each_adds": [2.7, 25.4, 0.68, 2.59, 0.8, 0.86], "other_optical_frequencies_cm-1": [39, 63, 70, 87, 113, 116, 125, 182, 188], "highest_polar_longitudinal_frequency_cm-1": 190}, "ground_state": {"method": "r²SCAN+rVV10", "program": "dft", "energy_above_hull_meV_per_atom": 43, "magnetic_order": "none"}, "notes_on_the_results": {"notes": ["Light that passes straight through the layers has indices of 4.210 and 4.834, which differ by 0.623. The least direct gap is only 0.30 eV in r²SCAN+rVV10, whose gaps are usually too narrow, and spin–orbit coupling is left out, so the electronic permittivity and the figures that follow from it may be far off.", "For a field straight across the layers the static permittivity is 19.3. Of the 33.1 that the ions add to the mean permittivity, 25.4 comes from the vibration at 58 cm⁻¹ (kinetic energy 50% Bi, 28% Te and 23% Se) and 2.70 from that at 44 cm⁻¹ (67% Te and 24% Bi). The polar vibrations' mean frequency, weighted by what each adds and taken over inverse squares, is 60 cm⁻¹.", "The lowest optical vibration's kinetic energy is 84% Bi and 16% Te, and the highest one's 84% Se and 15% Bi.", "Spin–orbit coupling more than halves the gap in r²SCAN+rVV10, so these values, which leave it out, may be far off.", "The structure's symmetry forbids piezoelectricity."]}, "run_times": {"this_property": ["r²SCAN+rVV10 finite-difference Γ-point phonons with their ground state (6 atoms, 240 k-points): 70 s on 16 vCPUs (Intel Xeon).", "r²SCAN DFPT permittivity and Born charges with their ground state (6 atoms, 240 k-points, 525-point k-mesh for the density and further k-points of its own for the field's response): 3.2 min on 16 vCPUs (AMD EPYC).", "Together these used 71 vCPU-minutes."]}}